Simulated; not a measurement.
{"formula": "FeCo3", "space_group": "Pmma", "property": "magnetocrystalline anisotropy and orbital moments", "method": {"name": "r²SCAN with spin–orbit coupling, in the projected form, by second variation, summed by tetrahedra", "program": "dft", "known_error": "On 20 ferromagnetic metals in our tests, given their measured structures and orders, it had the measured easy direction for 16 and the anisotropy constant within a factor of two for 10, but another order can reverse its sign. r²SCAN has no unique form for spins that can tilt. On 60 random magnets with small cells, in the DFT code but with smearing, older PAW data and coarser k-meshes, the spin–orbit part in its multicollinear form, which we trust less, differed from the projected form's by a median of 21%, and had the other sign for 6. In the projected form, second variation came within 10% of self-consistent runs for 56 of the 58 of those that had both."}, "notes": ["The anisotropy field is 2K/M, the magnetic hardness is √(K/μ₀M²), and the bound on the energy product is for a coercivity as large as that field.", "The anisotropy is for 0 K, and includes the dipolar energy. We haven't tested the orbital moments against measurements.", "An element's sites are numbered as they come in the structure.", "The remaining notes are on the crystal's structure and ground state.", "r²SCAN puts the magnetic metals Cr, Fe and Co too low in energy beside many of their compounds, so one that has been made can seem unstable, most of all where that element is among its competing phases.", "r²SCAN can give a metal moments that are too large, or that the real one lacks, and can choose the wrong order."], "structure": {"cell": {"a": 2.812, "b": 3.983, "c": 7.985}, "sites": [["Fe", "2e", 0.25, 0, 0.128], ["Co", "2e", 0.25, 0, 0.626], ["Co", "2f", 0.25, 0.5, 0.3769], ["Co", "2f", 0.25, 0.5, 0.8744]], "relaxed_in": "r²SCAN", "starting_structure": "a calculated one from the Alexandria database"}, "values": {"anisotropy_constant_MJ_per_m3": 0.094, "anisotropy_energy_meV_per_magnetic_atom": 0.0065, "easy_axis": "a", "hard_axis": "c", "direction_is_clear_of_the_k_point_error": true, "anisotropy_field_T": 0.1, "magnetic_hardness_parameter": 0.15, "bound_on_the_energy_product_kJ_per_m3": 178, "spin_magnetisation_T": 2.24, "orbital_moments_μB": {"spins along a": {"Fe": 0.052, "Co1": 0.072, "Co2": 0.076, "Co3": 0.071}, "spins along b": {"Fe": 0.053, "Co1": 0.073, "Co2": 0.075, "Co3": 0.067}}}, "ground_state": {"method": "r²SCAN", "program": "dft", "energy_above_hull_meV_per_atom": 30, "magnetic_order": "ferromagnetic"}, "notes_on_the_results": {"notes": ["Spin–orbit coupling is added to the collinear state by second variation. In r²SCAN the spin moments within atomic spheres are Fe 2.95, Co1 2.02, Co2 2.08, Co3 2.02 μB. The magnetic atoms are taken to be those of Fe, Co1, Co2 and Co3.", "The easiest direction is a. Spins along b cost 0.0065 meV per magnetic atom more, and along c, the hardest, 0.0187. The barrier between the first two is K = 0.094 MJ/m³, to within about 0.029 from the k-points and how they are summed.", "In meV per magnetic atom, the energy along b less that along a is made of +0.0062 from spin–orbit coupling in second variation with smearing, −0.0011 from removing the smearing and +0.0015 from the dipolar fields between the atoms (without a sample's shape). Half the change in each element's spin–orbit energy is Fe −0.0068, Co +0.0128. That splits what two elements cause together equally between them, and would add up to the first part if second order were exact.", "Orbital moments are means over a site's atoms, projected on orthogonalised (Löwdin) atomic orbitals, in second variation, and positive where parallel to the atom's spin.", "The dipolar part is summed over the spin density of the run without spin–orbit coupling. It leaves out each atom's field on itself, taking an atom to be all the points that lie nearest to it. With touching spheres as the atoms, it would be +0.0014 meV per magnetic atom, in place of +0.0015.", "In its projected form, r²SCAN sees the spin density only along the direction that is being tested, so a tilt of the spins away from that direction has no exchange field.", "The finest k-mesh has 4,096 points. The directions' energies are summed on it by tetrahedra, which have no smearing but converge more slowly with the k-mesh. The density, the spin and orbital moments and the elements' shares have a Gaussian smearing of 0.1 eV. The PAW data and the cutoff, of 561 eV, are the defaults of the DFT code."]}, "run_times": {"this_property": ["r²SCAN single point (8 atoms, 512 k-points, spin-polarised): 29 s on 4 vCPUs (Intel Xeon).", "NumPy and SciPy, dipolar sum over the spin density: 3 s on 4 vCPUs (Intel Xeon).", "r²SCAN single point with force-theorem magnetic anisotropy, continued from the converged state (8 atoms, 512 k-points, 4,096-point k-mesh for the non-self-consistent bands, spin-polarised): 5.9 min on 4 vCPUs (Intel Xeon).", "Together these used 26 vCPU-minutes."]}}